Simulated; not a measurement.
{"formula": "LaAlO3", "space_group": "R-3c", "property": "a dopant's or impurity's charge states, levels and formation energy", "of": {"defect": "P on La's site"}, "series": ["Guests on La's site in LaAlO3 (R-3c)", "P on La's site in different crystals"], "results": {"r²SCAN": {"method": {"name": "r²SCAN supercell at one k-point, searched from several starting structures in PBEsol, corrected for its size, and set against HSE06's band edges, with the energies of the states that are stable or nearly so from a larger supercell of 200 atoms", "program": "VASP 6.6.1 for the supercells and the alignment of the band edges, and our DFT code for the host's permittivities, gap in HSE06 and competing phases, with our own scripts for the search, the relaxations and the size correction", "known_error": "As it's run here, against 16 measured levels of s and p elements on a site (12 in Si or Ge), this method was 0.09 eV off on average, or 7% of the gap (34% at worst), where guessing mid-gap is 31% off. That passed our mark. It gave no value for 2 more. The tests of the method as it's run here weren't blind: the calculation, and our rules for which values count, were refined after results on those cases had been seen, though nothing was fitted to them. Formation energies were checked only for 8 interstitial 3d metals in Si, and were 0.43 eV (16%) from measured ones on average, and mostly too low.", "formation_energies": "They are VASP's, all lowered by 0.10 eV, which is our DFT code's difference from it on single points at a charge of 0, each with its own elements. That is because VASP's PAW files here are lighter."}, "values": {"host_band_gap_in_HSE06_eV": 5.32, "stable_charges": [2, 0], "further_charges_may_be_stable": true, "transition_levels": [{"charges": "+2/0", "above_valence_band_eV": 2.23, "below_conduction_band_eV": 3.09}], "formation_energy_with_fermi_level_at_valence_band_top_eV": {"+2": -0.42, "0": 4.05}, "formation_energy_with_fermi_level_in_mid_gap_eV": 4.05, "growth_for_these_energies": {"favours_the_defect": "most", "chemical_potentials_from_elements_at_0_K_eV": {"P": -0.06, "La": -3.85}, "in_equilibrium_with": ["solid LaP₅ from the Materials Project", "solid Al₂O₃ from the Materials Project", "solid LaPO₄ from the Materials Project"]}}, "bader_charges": {"method": "Bader's partition of r²SCAN's density in our DFT code, on VASP's structures and spins, in units of e. They are usually much smaller than formal charges.", "by_the_cell's_charge": {"+2": {"guest": 3.85, "atom_that_it_replaces": 2.15, "nearest_neighbours": [{"element": "O", "count": 4, "mean_charge": -1.62, "in_the_perfect_crystal": -1.58}]}, "0": {"guest": 2.25, "atom_that_it_replaces": 2.15, "nearest_neighbours": [{"element": "O", "count": 3, "mean_charge": -1.62, "in_the_perfect_crystal": -1.58}]}}}, "second_code": {"method": "Our DFT code repeated the stable states in r²SCAN as single points on VASP's structures and spins, with its own PAW files and its own energies of the elements. It then searched each for a lower electronic state, with the spin free and the atoms held. The structures, the band edges, any change in a larger supercell and any hydrogen-like estimate are taken from the first calculation, so those aren't checked.", "levels_above_valence_band": {"(+2/0)": {"VASP_eV": 2.23, "dft_eV": 2.27, "difference_as_percent_of_the_gap": 0.6}}, "formation_energy_from_the_elements_in_mid_gap": {"VASP_eV": 7.94, "dft_eV": 7.84, "difference_as_percent": -1.2}, "search_by_charge": {"+2": "It found no state more than 0.05 eV lower.", "0": "It found no state more than 0.05 eV lower."}}}, "HSE06": {"method": {"name": "HSE06 supercell at one k-point, with the atoms relaxed from where r²SCAN left them after a search in PBEsol, and corrected for its size, with r²SCAN's changes of energy in a larger supercell of 200 atoms", "program": "Our DFT code, after the semilocal runs in VASP 6.6.1, with our own scripts for the search, the relaxations and the size correction", "known_error": "As it's run here, against 18 measured levels of s and p elements on a site (13 in Si or Ge), this method was 0.08 eV off on average, or 9% of the gap (36% at worst), and mostly too high, where guessing mid-gap is 32% off. That passed our mark. The tests of the method as it's run here weren't blind: the calculation, and our rules for which values count, were refined after results on those cases had been seen, though nothing was fitted to them."}, "values": {"host_band_gap_eV": 5.48, "stable_charges": [2, 0], "further_charges_may_be_stable": true, "transition_levels": [{"charges": "+2/0", "above_valence_band_eV": 2.39, "below_conduction_band_eV": 3.09}]}}, "DD-RSH-CAM": {"method": {"name": "DD-RSH-CAM supercell at one k-point, with the atoms relaxed from where r²SCAN left them after a search in PBEsol, and corrected for its size, with r²SCAN's changes of energy in a larger supercell of 200 atoms", "program": "Our DFT code, after the semilocal runs in VASP 6.6.1, with our own scripts for the search, the relaxations and the size correction", "known_error": "As it's run here, against 16 measured levels of s and p elements on a site (13 in Si or Ge), this method was 0.10 eV off on average, or 10% of the gap (42% at worst), and mostly too high, where guessing mid-gap is 31% off. That passed our mark. It gave no value for 2 more. The tests of the method as it's run here weren't blind: the calculation, and our rules for which values count, were refined after results on those cases had been seen, though nothing was fitted to them."}, "values": {"host_band_gap_eV": 6.42, "stable_charges": [2, 0], "further_charges_may_be_stable": true, "transition_levels": [{"charges": "+2/0", "above_valence_band_eV": 3.22, "below_conduction_band_eV": 3.2}]}}}, "agreement": "The functionals r²SCAN, HSE06 and DD-RSH-CAM agree that this defect can turn positive (a donor level), and that it is stable at a charge of +2 and 0. A level counts here however deep it is, and needn't dope the crystal. Further charges may be stable in each. The one level that can be compared is (+2/0): r²SCAN, HSE06 and DD-RSH-CAM put it 42%, 44% and 50% of the way up their gaps, and differ by 8% of the gap. These results aren't independent: the hybrids start from r²SCAN's structures and spins, or from each other's, and try no other charge, and r²SCAN takes HSE06's band edges.", "formation_energy_from_the_elements_in_mid_gap": {"about": "The guest comes from its element at 0 K, and any atom that it replaces returns to its own, so no compound limits their chemical potentials. The Fermi level is in the middle of HSE06's gap, and each method has its own lowest charge there. The elements have r²SCAN's structures and magnetic orders in each method, but for weak moments and moves worth under 0.05 eV, and any change that r²SCAN found in a larger supercell is added in each. Unless it's noted otherwise, the r²SCAN and rev-vdW-DF2 values are VASP's, shifted by our DFT code's difference from it on single points in r²SCAN. The HSE06 value comes from the same code and supercells as its levels, with no dispersion forces. The rev-vdW-DF2 value comes from single points in VASP on r²SCAN's structures and spins, at each charge within 0.5 eV of the lowest in r²SCAN. HSE06's and rev-vdW-DF2's formation energies haven't been checked against measurements. HSE06's value rests on elemental La, and a hybrid is poorly suited to a metal with partly filled d bands.", "r²SCAN": {"program": "VASP, shifted towards our DFT code", "charge": 0, "energy_eV": 7.84}, "HSE06": {"program": "our DFT code", "charge": 0, "energy_eV": 7.44, "by_charge_with_fermi_level_at_valence_band_top_eV": {"+2": 2.65, "0": 7.44}}, "rev-vdW-DF2": {"program": "VASP, shifted towards our DFT code", "charge": 0, "energy_eV": 7.46}, "agreement": {"on_the_sign": "they agree", "spread_eV": 0.4, "spread_as_percent_of_the_mean_size": 5}}, "explaining_quantities": {"about": "These are for the first supercell, and the charges that came out stable, except those whose energy is only an estimate. Each functional relaxes from the last one's structure, and stops once it's predicted to gain under 8 meV more (16 in r²SCAN, after its first step), so distances may be a few hundredths of an Å off its own minimum, or still the last one's. One k-point can split bonds that should be equal, by as much as 6% for a soft centre in a narrow gap, and so a splitting of that size doesn't show a real distortion. A guest's move off its site may be false too. Orbitals are Kohn–Sham ones at the supercell's one k-point, which misses the band edges, and count from that functional's own valence-band top with no correction for the cell's charge, so they aren't transition levels. The nearest atoms needn't all be bonded.", "host_band_edges_on_r²SCAN's_structure_with_the_mean_potentials_aligned": {"r²SCAN": {"valence_band_top_eV": 0.0, "conduction_band_bottom_eV": 4.39}, "HSE06": {"valence_band_top_eV": -0.78, "conduction_band_bottom_eV": 4.54}}, "host_static_permittivity_in_r²SCAN_principal_values": [26.1, 26.1, 29.2], "r²SCAN": {"moments_and_shares": "within VASP's atomic spheres", "nearest_atoms_of_the_replaced_atom_Å": {"O": [2.52, 2.52, 2.52, 2.68, 2.68, 2.68, 2.68, 2.68, 2.68, 2.84, 2.85, 2.85]}, "by_charge": {"+2": {"nearest_atoms_Å": {"O": [1.5, 1.57, 1.57, 1.6, 2.73, 2.74, 3.16], "Al": [2.71, 2.71, 3.43], "La": [3.25, 3.38]}, "guest_off_its_site_Å": 1.03, "largest_move_of_a_host_atom_Å": 1.33, "the_cell's_moment_μB": 0, "highest_filled_orbital": {"eV": -0.1, "percent_on_the_guest": 0}, "lowest_empty_orbital": {"eV": 4.76, "percent_on_the_guest": 4}}, "0": {"nearest_atoms_Å": {"O": [1.68, 1.69, 1.71, 2.75, 2.76, 2.89, 3.11, 3.17], "Al": [2.75, 2.76, 3.17, 3.19]}, "guest_off_its_site_Å": 0.9, "largest_move_of_a_host_atom_Å": 0.51, "the_cell's_moment_μB": 0, "highest_filled_orbital": {"eV": 0.23, "percent_on_the_guest": 28}, "lowest_empty_orbital": {"eV": 4.78, "percent_on_the_guest": 2}}}}, "HSE06": {"moments_and_shares": "Hirshfeld's and Voronoi's, in our DFT code", "nearest_atoms_of_the_replaced_atom_Å": {"O": [2.49, 2.49, 2.5, 2.68, 2.68, 2.69, 2.69, 2.69, 2.69, 2.86, 2.88, 2.88]}, "by_charge": {"+2": {"nearest_atoms_Å": {"O": [1.5, 1.57, 1.57, 1.59, 2.74, 2.74, 3.17], "Al": [2.7, 2.7, 3.44], "La": [3.25, 3.38]}, "guest_off_its_site_Å": 1.04, "largest_move_of_a_host_atom_Å": 1.33, "the_cell's_moment_μB": 0, "highest_filled_orbital": {"eV": -0.13, "percent_on_the_guest": 0}, "lowest_empty_orbital": {"eV": 5.97, "percent_on_the_guest": 2}}, "0": {"nearest_atoms_Å": {"O": [1.67, 1.67, 1.71, 2.76, 2.77, 2.91, 3.1, 3.18], "Al": [2.75, 2.76, 3.18, 3.19]}, "guest_off_its_site_Å": 0.9, "largest_move_of_a_host_atom_Å": 0.51, "the_cell's_moment_μB": 0, "highest_filled_orbital": {"eV": 0.44, "percent_on_the_guest": 40}, "lowest_empty_orbital": {"eV": 5.93, "percent_on_the_guest": 1}}}}, "DD-RSH-CAM": {"moments_and_shares": "Hirshfeld's and Voronoi's, in our DFT code", "nearest_atoms_of_the_replaced_atom_Å": {"O": [2.5, 2.51, 2.51, 2.68, 2.68, 2.68, 2.69, 2.69, 2.69, 2.86, 2.86, 2.87]}, "by_charge": {"+2": {"nearest_atoms_Å": {"O": [1.49, 1.56, 1.56, 1.58, 2.75, 2.75, 3.18], "Al": [2.69, 2.7, 3.45], "La": [3.23, 3.38]}, "guest_off_its_site_Å": 1.07, "largest_move_of_a_host_atom_Å": 1.36, "the_cell's_moment_μB": 0, "highest_filled_orbital": {"eV": -0.14, "percent_on_the_guest": 0}, "lowest_empty_orbital": {"eV": 7.04, "percent_on_the_guest": 1}}, "0": {"nearest_atoms_Å": {"O": [1.65, 1.66, 1.69, 2.76, 2.77, 2.91, 3.12, 3.19], "Al": [2.75, 2.75, 3.18], "La": [3.18]}, "guest_off_its_site_Å": 0.92, "largest_move_of_a_host_atom_Å": 0.52, "the_cell's_moment_μB": 0, "highest_filled_orbital": {"eV": 0.69, "percent_on_the_guest": 46}, "lowest_empty_orbital": {"eV": 6.97, "percent_on_the_guest": 1}}}}}, "structure": {"host": {"relaxed_in": "r²SCAN", "relaxed_by": "our DFT code", "cell": {"a": 5.369, "c": 13.111}, "sites": [["La", "6a", 0, 0, 0.25], ["Al", "6b", 0, 0, 0], ["O", "18e", 0.47, 0, 0.25]], "starting_structure": "a measured one from the Crystallography Open Database"}, "defect_in_r²SCAN": {"supercell_vectors_Å": [[-5.369, 3.1, 8.74], [-5.369, -3.1, -8.74], [0.0, -6.199, 8.74]], "the_16_nearest_atoms_from_the_guest_by_charge_Å": {"+2": [["O", -1.04, 0.84, -0.68], ["O", -0.42, -1.3, 0.78], ["O", 1.39, -0.27, -0.69], ["O", 0.56, 0.81, 1.26], ["Al", -0.67, -0.21, 2.61], ["Al", 2.25, 1.49, 0.23], ["O", -2.12, 0.48, 1.66], ["O", 1.1, 2.31, -0.97], ["O", 0.84, -2.88, -0.99], ["La", 2.24, -1.9, 1.4], ["La", -0.58, 3.01, 1.44], ["Al", 2.05, -1.9, -1.99], ["O", 0.78, -1.18, -3.13], ["Al", -0.54, -3.41, 0.12], ["O", -1.88, -2.74, -0.97], ["O", -0.32, 1.39, -3.17]], "0": [["O", -0.93, -0.89, -1.09], ["O", -0.95, 1.33, 0.46], ["O", 0.58, 0.93, -1.31], ["Al", 0.37, -0.53, -2.67], ["O", 1.69, 2.03, 0.76], ["O", 1.71, -1.38, -1.66], ["Al", 0.38, 2.7, -0.4], ["O", -2.67, -0.63, 0.88], ["O", 3.0, -0.47, 0.66], ["O", -1.12, 0.24, 2.95], ["Al", -2.41, 0.98, 1.82], ["Al", -2.41, -2.06, -0.31], ["La", -2.53, 1.12, -1.59], ["O", -1.15, -2.9, 0.77], ["O", 1.65, -2.95, 0.6], ["O", 1.68, 0.4, 2.98]]}}}, "notes": {"on all the methods": ["Charges from +2 to 0 were calculated, in a supercell of 80 atoms whose images lie 10.7 Å apart. There, at one mean-value k-point, away from Γ, VASP relaxed 42 defect structures with PBEsol, and then, with r²SCAN, the best at each charge that the defect held. A relaxation stops, often at its first step in the second functional, once it is predicted to gain under 4 meV more in the first or 8 meV in the second (16 after its first step), and that gain is counted. One that runs out of steps may have up to 50 meV left. The size correction (after Kumagai and Oba) uses a static permittivity of 26 to 29 by axis. Of the structures in PBEsol, 24 began from random distortions, at charges of +2 and 0. Where PBEsol left other forms near the best there, the lowest few were relaxed in r²SCAN too. Last, four in PBEsol began from the best structure of a nearby charge. That stage found no clearly lower state that is counted. Since the first supercell's size can decide between close structures, two more of them, at a charge of 0, were relaxed in r²SCAN in a larger one too. No clearly lower state came of that.", "Much of the conduction-band bottom lies on La, whose 4f levels r²SCAN misplaces, so the defect's levels are less sure than usual. No run was made at a negative charge, since the search stops where PBEsol shows no level of the defect's own for more electrons, so such a state isn't ruled out.", "Only the nearest neighbours are listed, so longer bonds may be left out.", "Every value leaves out spin–orbit coupling, which in r²SCAN hardly changes the host's gap.", "The host was relaxed with its symmetry kept. On a coarser k-mesh that both codes took, VASP's gap with the supercell's PAW files differs from our DFT code's in HSE06 by +0.005 eV (+0.1%), and in DD-RSH-CAM by +0.012 eV (+0.2%).", "DD-RSH-CAM's share of exact exchange comes from the electronic permittivity in r²SCAN, and wasn't made self-consistent. Fitted to the screening in the random-phase approximation on r²SCAN's bands, its inverse range is 1.53 Å⁻¹.", "The search can still miss a lower structure. In 91 settled defects of a random sample, twelve further random starting structures at each charge that they held lowered the least energy at some Fermi level by over 0.1 eV in 11, in r²SCAN's first supercell. The median of those falls was 0.4 eV (17% of the gap), and the largest 1.9 eV. Counting unstable charges too, 27 of 424 states fell by over 0.1 eV. This record's values include no such further random structures.", "To scale any error here, 0.1 eV is 1.9% of this crystal's gap in HSE06. The tests and other runs of ours that the methods' notes cite mostly used earlier builds of the programs."], "on r²SCAN": ["Aligned by the mean electrostatic potential, HSE06's valence-band top lies 0.78 eV below r²SCAN's, and its conduction-band bottom 0.14 eV above r²SCAN's, whose gap is 4.39 eV with the supercell's settings. Unless it is said below, a deep level stays put while those edges move, so its depth changes by that edge's shift.", "With r²SCAN, VASP also relaxed the states that are stable or nearly so in a larger supercell, of 200 atoms whose images lie 14.2 Å apart, and corrected them likewise. That changed their energies by +0.13 eV at +2, +0.20 eV at +1 and +0.14 eV at 0. The results include those changes, while the structures are the first cell's. Any other charge takes the change of the nearest one that was repeated. Counting from the valence-band top, the first cell alone gave (+2/0) at 2.23 eV. A still larger cell might move the formation energy by up to as much again, either way.", "The level (+2/0) takes more than one electron at once (negative U), and there the charge +1 lies 1.02 eV higher.", "At a charge of +2, it has 6 O at 1.50 to 2.74 Å, where La had 12 O at 2.52 to 2.85 Å (of which 6 O are now 3.16 to 3.79 Å away), and lies 1.0 Å off the site, and one O atom has moved 1.3 Å towards the defect's site. At a charge of 0, it has 6 O at 1.68 to 2.89 Å, where La had 12 O at 2.52 to 2.85 Å (of which 6 O are now 3.11 to 3.65 Å away), and lies 0.9 Å off the site.", "With the Fermi level at the valence-band top, the formation energy is 2.84 eV at a charge of +1. By these runs that charge is never stable.", "O₂ is taken as no richer than at 1000 K and 1 bar, and all else is at 0 K. With the Fermi level less than 0.21 eV above the valence-band top its energy is below zero, so it would form until it had pushed the Fermi level back.", "HSE06 often makes so wide a gap too narrow, by a few tenths of an eV or, in the widest, by over 2 eV, so levels may lie further from one edge or both than is given, and one just inside the true gap may be missed. The edges' error also passes into the formation energies of charged states, and of those with a shallow or localised carrier.", "The chemical potentials rest on energies at 0 K in r²SCAN, by our DFT code, of the elements, the host and any competing phases, each relaxed within its symmetry and searched for lower magnetic states in small cells. Those phases were picked from lists of known and predicted crystals by earlier calculations and learned potentials' estimates, so one may have been missed. Unmeasured cells that seem to be only the host with a little of the guest weren't counted."], "on HSE06": ["Our DFT code then relaxed the perfect cell and three of the defect's structures in HSE06, on the same lattice. The perfect cell's atoms moved by up to 0.03 Å, which gained 0.03 eV, and the defect's structures were given the same moves beforehand. The valence-band top and the gap of 5.48 eV are HSE06's by our DFT code for the crystal's own cell, whose atoms were relaxed likewise, but on a k-mesh and with its symmetry kept. That widened the gap by 0.16 eV.", "At each structure's end our DFT code searched for a lower electronic state, with the net spin free. The atoms were held in that search, so it can miss a state that is lower only once they have moved. For the states that count it found none more than 0.03 eV lower.", "With r²SCAN, VASP also relaxed the states that are stable or nearly so in a larger supercell, of 200 atoms whose images lie 14.2 Å apart, and corrected them likewise. That changed their energies by +0.13 eV at +2, +0.20 eV at +1 and +0.14 eV at 0. HSE06 wasn't run in that cell, and its energies at those charges are given the same changes. Any other charge takes the change of the nearest one that was repeated.", "As the Fermi level rises through the gap, the defect's charge goes from +2 to 0. (+2/0) lies 2.39 eV above the valence-band top and 3.09 eV below the conduction-band bottom. It takes more than one electron at once (negative U), and there the charge +1 lies 1.25 eV higher. No negative state was found to be stable in the gap.", "Counting from the valence-band top, the study from r²SCAN's energies, in HSE06's gap of 5.32 eV on r²SCAN's structure, has (+2/0) at 2.23 eV.", "At a charge of +2, it has 6 O at 1.50 to 2.74 Å, where La had 12 O at 2.49 to 2.87 Å (of which 6 O are now 3.17 to 3.82 Å away), and lies 1.0 Å off the site, and one O atom has moved 1.3 Å towards the defect's site. At a charge of 0, it has 6 O at 1.67 to 2.91 Å, where La had 12 O at 2.49 to 2.87 Å (of which 6 O are now 3.10 to 3.67 Å away), and lies 0.9 Å off the site.", "The defect's own relaxation in HSE06 gained 0.05 eV at +2, 0.06 eV at +1 and 0.02 eV at 0.", "HSE06 often makes so wide a gap too narrow, by a few tenths of an eV or, in the widest, by over 2 eV, so levels may lie further from one edge or both than is given, and one just inside the true gap may be missed."], "on DD-RSH-CAM": ["Our DFT code then relaxed the perfect cell and three of the defect's structures in DD-RSH-CAM, on the same lattice. The perfect cell's atoms moved by up to 0.02 Å, which gained 0.02 eV, and the defect's structures were given the same moves beforehand. The valence-band top and the gap of 6.42 eV are DD-RSH-CAM's by our DFT code for the crystal's own cell, whose atoms were relaxed likewise, but on a k-mesh and with its symmetry kept. That widened the gap by 0.10 eV. DD-RSH-CAM's share of exact exchange falls from 100% at short range to 23% at long range, which is the inverse of the crystal's electronic permittivity, and is half way between at 0.3 Å.", "At each structure's end our DFT code searched for a lower electronic state, with the net spin free. The atoms were held in that search, so it can miss a state that is lower only once they have moved. For the states that count it found none more than 0.03 eV lower.", "With r²SCAN, VASP also relaxed the states that are stable or nearly so in a larger supercell, of 200 atoms whose images lie 14.2 Å apart, and corrected them likewise. That changed their energies by +0.13 eV at +2, +0.20 eV at +1 and +0.14 eV at 0. DD-RSH-CAM wasn't run in that cell, and its energies at those charges are given the same changes. Any other charge takes the change of the nearest one that was repeated.", "As the Fermi level rises through the gap, the defect's charge goes from +2 to 0. (+2/0) lies 3.22 eV above the valence-band top and 3.20 eV below the conduction-band bottom. It takes more than one electron at once (negative U), and there the charge +1 lies 1.26 eV higher. No negative state was found to be stable in the gap.", "Counting from the valence-band top, the study from r²SCAN's energies, in HSE06's gap of 5.3 eV, has (+2/0) at 2.23 eV. That puts (+2/0) 3.09 eV below HSE06's conduction-band bottom.", "At a charge of +2, it has 6 O at 1.49 to 2.75 Å, where La had 12 O at 2.51 to 2.86 Å (of which 6 O are now 3.18 to 3.85 Å away), and lies 1.1 Å off the site, and one O atom has moved 1.4 Å towards the defect's site. At a charge of 0, it has 6 O at 1.65 to 2.91 Å, where La had 12 O at 2.51 to 2.86 Å (of which 6 O are now 3.12 to 3.69 Å away), and lies 0.9 Å off the site.", "The defect's own relaxation in DD-RSH-CAM gained 0.06 eV at +2, 0.15 eV at +1 and 0.05 eV at 0.", "In our tests on oxides of Zn, Cd or main-group metals, DD-RSH-CAM's gap was usually wider than the measured one, in nine of them by 0.7 eV on average. So this gap may be too wide, and levels may lie nearer one edge or both than is given."]}, "run_times": ["HSE06 single point, with a search for lower states, in our DFT code (80 atoms): 240 s on 8 vCPUs (AMD EPYC).", "HSE06 relaxation, with a search for lower states, in our DFT code, 4 runs (80 atoms): 300 to 1,071 s each on 8 vCPUs (AMD EPYC).", "HSE06 band edges of the host in our DFT code (10 atoms): 9 s on 16 vCPUs (AMD EPYC).", "HSE06 relaxation of the host's own cell in our DFT code (10 atoms): 35 s on 8 vCPUs (Intel Xeon).", "HSE06 band edges of the host in our DFT code (10 atoms): 36 s on 8 vCPUs (Intel Xeon).", "DD-RSH-CAM single point, with a search for lower states, in our DFT code (80 atoms): 349 s on 8 vCPUs (AMD EPYC).", "DD-RSH-CAM relaxation, with a search for lower states, in our DFT code, 4 runs (80 atoms): 354 to 2,304 s each on 8 vCPUs (AMD EPYC, Intel Xeon).", "DD-RSH-CAM band edges of the host in our DFT code (10 atoms): 19 s on 16 vCPUs (AMD EPYC).", "DD-RSH-CAM relaxation of the host's own cell in our DFT code (10 atoms): 54 s on 8 vCPUs (Intel Xeon).", "DD-RSH-CAM band edges of the host in our DFT code (10 atoms): 38 s on 8 vCPUs (AMD EPYC).", "HSE06 single point of a reference in our DFT code, 2 runs (4 atoms): 20 to 67 s each on 8 vCPUs (AMD EPYC).", "r²SCAN single point, with a search for lower states, in our DFT code, 3 runs (80 atoms): 42 to 190 s each on 8 vCPUs (AMD EPYC, Intel Xeon).", "r²SCAN single point of a reference in our DFT code, 2 runs (4 atoms): 3 to 5 s each on 8 vCPUs (AMD EPYC)."]}